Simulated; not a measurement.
{"formula": "ZnF2", "space_group": "Pbcn", "property": "surface energy and band edges", "of": {"face": "(0 1 1)", "termination": "F, with Zn at 0.40 Å beneath it as cut"}, "method": {"name": "r²SCAN on a slab, with HSE06 for the band edges that are marked so", "program": "dft", "known_error": "In our tests on ten faces, ionisation energies were on average 0.4 eV off in HSE06 and 0.8 in r²SCAN, and up to 1.1 and 1.7 too low (MgO), and seven faces' affinities 0.3 and 0.4 eV off on average, and up to 0.9 and 1.2; the surface energy is untested."}, "notes": ["The cut breaks 16.8 Zn–F (1.99 to 2.08 Å) bonds per nm², for the two new faces together.", "The slab is bare and stoichiometric. A learned potential (PET-OMat) chose its cut and starting positions, from which r²SCAN relaxed it, with its middle held. A reconstruction may have been missed.", "The remaining notes are on the crystal's structure and ground state.", "The gap of a halide in r²SCAN is typically 25 to 35% too narrow, by our tests."], "structure": {"cell": {"a": 4.675, "b": 5.659, "c": 5.138}, "sites": [["Zn", "4c", 0, 0.162, 0.25], ["F", "8d", 0.2315, 0.1121, 0.5804]], "relaxed_in": "r²SCAN", "starting_structure": "a calculated one from the Materials Project", "slab": {"atoms": 60, "thickness_A": 19.0, "surface_cell": {"a": 4.67, "b": 7.64, "gamma": 90.0}}}, "values": {"surface_energy_J_per_m2": 0.71, "ionisation_energy_eV": 8.51, "electron_affinity_eV": 4.08, "ionisation_energy_hse06_eV": 9.87, "electron_affinity_hse06_eV": 3.59, "gap_at_face_eV": 4.43, "tensile_surface_stress_averaged_over_directions_N_per_m": 0.2, "outer_atoms_move_out_from_slab_middle_A": {"F": 0.15}}, "ground_state": {"method": "r²SCAN", "program": "dft", "energy_above_hull_meV_per_atom": 0, "magnetic_order": "none"}, "notes_on_the_results": {"notes": ["Another cut of this face gives 0.76 J/m²."]}, "run_times": {"this_property": ["The learned potential PET-OMat, first guess at the structure, which DFT may not use (12 atoms): 10 s on 4 vCPUs (Intel Xeon).", "The learned potential PET-OMat, screening and relaxations of candidate slabs, 3 runs (at most 128 atoms): from 45 s (1 face) to 4.2 min (14 faces) on 16 vCPUs, summing to 5.8 min.", "r²SCAN relaxation in a fixed cell (24 atoms, 16 k-points, cell with vacuum, 4 steps): 16 s on 4 vCPUs (AMD EPYC 9R45).", "r²SCAN single point, 2 runs: 5 s (12 atoms, 100 k-points) and 14 s (24 atoms, 20 k-points, cell with vacuum) on 4 vCPUs (AMD EPYC 9R45).", "r²SCAN relaxation in a fixed cell, 7 runs (cell with vacuum): from 7 s (24 atoms, 12 k-points, 3 steps) to 27 s (60 atoms, 12 k-points, 5 steps) on 16 vCPUs (AMD EPYC), summing to 1.9 min.", "r²SCAN single point, 6 runs (cell with vacuum): from 10 s (36 atoms, 20 k-points) to 19 s (60 atoms, 15 k-points) on 16 vCPUs (AMD EPYC), summing to 79 s.", "r²SCAN single point, 7 runs: from 7 s (12 atoms, 100 k-points) to 21 s (36 atoms, 6 k-points, cell with vacuum) on 4 vCPUs (AMD EPYC), summing to 96 s.", "r²SCAN single point with band energies, 4 runs (cell with vacuum): from 21 s (36 atoms, 20 k-points, bands at 28 k-points) to 44 s (60 atoms, 15 k-points, bands at 29 k-points) on 16 vCPUs (AMD EPYC), summing to 2.1 min.", "r²SCAN single point with band energies, 2 runs (12 atoms, bands at 1 k-point): 5 s (54 k-points) and 6 s (36 k-points) on 4 vCPUs (AMD EPYC).", "HSE06 single point with band energies (12 atoms, 36 k-points, bands at 3 k-points): 10 s on 16 vCPUs (AMD EPYC).", "HSE06 single point, 4 runs (cell with vacuum): from 15 s (24 atoms, 9 k-points) to 34 s (36 atoms, 6 k-points) on 16 vCPUs (AMD EPYC), summing to 1.7 min.", "Together these used 3.6 vCPU-hours.", "These runs were for 4 cuts of its faces together."]}}